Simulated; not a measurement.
{"formula": "Na2RhO3", "space_group": "C2/m", "property": "plasma frequency and Fermi velocity", "method": {"name": "r²SCAN", "program": "The DFT code and BoltzTraP2 26.3.1", "known_error": "In our tests on 28 metals, its plasma frequencies missed the measured ones by 13% in the median and were mostly too high, most of all in the magnets Fe and FeSn, at 1.7 and 2.6 times the measured."}, "notes": ["BoltzTraP2 interpolated the bands from 3312 irreducible k-points. The sums over the Fermi surface are at 300 K, without spin–orbit coupling. The plasma frequency is Drude's, unscreened. All electrons are taken to have one mean free path λ, which isn't calculated. Correlations that make electrons heavier are left out.", "These are the figures of the magnetic order that is given, and can change much with that order.", "The remaining notes are on the crystal's structure and ground state.", "Without a U, r²SCAN can turn an insulating oxide or halide with moments into a metal.", "r²SCAN can give a metal moments that are too large, or that the real one lacks, and can choose the wrong order."], "caution": "Some of these results are doubtful; see the notes after them.", "structure": {"cell": {"a": 5.39, "b": 9.329, "c": 5.586, "beta": 109.2}, "sites": [["Na", "2a", 0, 0, 0], ["Na", "2d", 0, 0.5, 0.5], ["Na", "4g", 0, 0.3411, 0], ["Rh", "4h", 0, 0.167, 0.5], ["O", "4i", 0.2012, 0, 0.708], ["O", "8j", 0.2442, 0.1857, 0.2937]], "relaxed_in": "r²SCAN", "starting_structure": "a calculated one, made by putting other elements into a structure from the Materials Project or the Crystallography Open Database and relaxing it with the learned potential PET-OMat"}, "values": {"plasma_frequency_eV": 0.5, "rms_fermi_velocity_1e5_m_per_s": 1.23, "resistivity_times_mean_free_path_1e-16_ohm_m2": 284, "lowest_plasma_frequency_eV": 0.18, "highest_plasma_frequency_eV": 0.6, "resistivity_times_mean_free_path_along_best_axis_1e-16_ohm_m2": 203, "resistivity_times_mean_free_path_along_worst_axis_1e-16_ohm_m2": null, "spin_polarisation_of_current_percent": -100}, "ground_state": {"method": "r²SCAN", "program": "dft", "energy_above_hull_meV_per_atom": 0, "magnetic_order": "ferromagnetic", "kind_of_order_is_decided_in_this_method": false}, "notes_on_the_results": {"notes": ["The plasma frequency is 0.60 eV along a, 0.59 along b and 0.18 normal to the ab plane, with a root mean square of 0.50.", "The resistivity times λ is 203 × 10⁻¹⁶ Ω m² along a, 212 along b and 1100 normal to the ab plane, with a harmonic mean of 284. A product of over 999 isn't given as a value, since it is only rough, and the k-mesh's noise can make it far too low.", "The mean plasma frequency is 0.00 eV for the majority spin and 0.50 eV for the minority spin, which add in squares. In these sums the two spins have 0.00 and 0.07 states per eV and atom. With one relaxation time, the current's spin polarisation is 100%, in favour of the minority spin.", "A plasma frequency under 0.2 eV may be mostly the k-mesh's noise.", "In this method it has few carriers, whose number rests on a slight overlap of the bands, so these figures are only rough.", "The remaining notes are on the crystal's structure and ground state.", "The magnetic order is undecided, since the lowest states are too close to rank with confidence.", "The ground state leaves out spin–orbit coupling, which is strong on Rh, and can change or remove the moments, and with them the order and any gap."]}, "run_times": {"this_property": ["r²SCAN single point with band energies, 11 runs (12 atoms, 810 k-points, spin-polarised): from 19 s (bands at 165 k-points) to 76 s (bands at 828 k-points) on 16 vCPUs (Intel Xeon), summing to 7.5 min.", "BoltzTraP2, band interpolation and Boltzmann transport, 3 runs (12 atoms, 7 bands): from 5 s (165 irreducible k-points) to 9 s (1,233 irreducible k-points) on 4 vCPUs (AMD EPYC), summing to 19 s.", "BoltzTraP2, band interpolation and Boltzmann transport (12 atoms, 7 bands, 3,312 irreducible k-points): 30 s on 32 vCPUs (AMD EPYC).", "Together these used 2.3 vCPU-hours."]}}